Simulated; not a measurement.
{"formula": "Na5Pu3O12", "space_group": "P-62m", "property": "magnetic ground state among collinear orders", "method": {"name": "r²SCAN", "program": "dft", "known_error": "On compounds of Ce, Yb and the actinides in our tests, it told rightly whether a magnet has a net moment or is an antiferromagnet in 29 of 41, and gave moments to 30 of 43 that have no magnetic order."}, "notes": ["The moments are spins alone, and a site's is that within a sphere whose radius is about 0.4 of its atom's shortest bond.", "A label such as O1 counts that element's sites, in the structure's order.", "The values with spin–orbit coupling rest on a further run, with no atom moved and the spins started along c. All the others leave it out. A small change in an actinide's spin doesn't show that the coupling matters little.", "The polarisation is averaged over about 0.1 eV.", "A partly filled 5f shell has several states in r²SCAN, and a calculation can end in one that is up to 0.1 eV per atom above the lowest, with another gap and another ranking of the magnetic orders.", "The moments on plutonium are the spins alone, without the orbital moment, which opposes the spin and is usually as large or larger. The real moments on plutonium, and their order, may be quite different, or they may vanish.", "r²SCAN can give a metal moments that are too large, or that the real one lacks, and can choose the wrong order."], "caution": "Some of these results are doubtful; see the notes after them.", "structure": {"cell": {"a": 9.583, "c": 3.429}, "sites": [["Na", "2c", "1/3", "2/3", 0], ["Na", "3f", 0.2869, 0, 0], ["Pu", "3g", 0.6637, 0, 0.5], ["O", "3f", 0.5287, 0, 0], ["O", "3f", 0.7992, 0, 0], ["O", "6k", 0.2191, 0.4435, 0.5]], "relaxed_in": "r²SCAN", "starting_structure": "a calculated one from the Alexandria database"}, "values": {"magnetic_order": "ferromagnetic", "kind_of_order_is_decided_in_this_method": false, "net_moment_μB_per_formula_unit": 5.0, "magnetisation_T": 0.21, "site_moments_μB": {"Pu": 1.64, "O1": -0.12, "O2": -0.12, "O3": -0.09}, "spin_polarisation_at_fermi_level_percent": 100, "whole_band_gap_of_the_insulating_spin_eV": 1.9, "with_spin_orbit": {"sizes_of_spin_moments_μB": {"Pu": 1.49}, "net_spin_moment_μB_per_formula_unit": 4.62}, "without_it_on_the_same_k_points": {"sizes_of_spin_moments_μB": {"Pu": 1.65}, "net_spin_moment_μB_per_formula_unit": 5.0}, "list_of_orders": [{"order": "parallel spins", "energy_meV_per_magnetic_atom": 0}, {"order": "spins opposed in none of the Pu–Pu pairs at 3.43 Å, 1/3 at 5.51 Å and 2/3 at 5.58 Å", "energy_meV_per_magnetic_atom": 0.3}, {"order": "spins opposed in none of the Pu–Pu pairs at 3.43 Å, 2/3 at 5.51 Å and 2/3 at 5.58 Å", "energy_meV_per_magnetic_atom": 0.4}, {"order": "spins opposed in none of the Pu–Pu pairs at 3.43 Å, 2/3 at 5.51 Å and none at 5.58 Å", "energy_meV_per_magnetic_atom": 0.5}, {"order": "spins opposed in all of the Pu–Pu pairs at 3.43 Å, 1/3 at 5.51 Å and 2/3 at 5.58 Å", "energy_meV_per_magnetic_atom": 121}]}, "ground_state": {"method": "r²SCAN", "program": "dft", "energy_above_hull_meV_per_atom": 26}, "notes_on_the_results": {"notes": ["By their coarse meshes of k-points, the list's energies can be several meV off.", "The magnetic order is undecided, since the lowest states are too close to rank with confidence. One of them has opposed spins and no net moment, and the values are for another.", "This is the lowest state found from ten collinear starts. The list's distances and energies, per Pu, are from rougher runs with fewer k-points, on the structure relaxed from parallel spins. With the full k-points, and relaxed only where that promised a gain, the best other state lies 0.2 meV per Pu higher. The best other state turns over less often than the simplest orders do, as with two layers up and two down, or unevenly, as with one spin in four. Against parallel spins, the lowest of the simplest lies at +141 meV per Pu with the full k-points. The list leaves out further states, from +87 up.", "It is a half-metal, with its gap in the minority spin. r²SCAN puts the filled 5f levels of plutonium too high and the empty ones too low, which can close a gap, and then makes its magnetic order and spin polarisation unreliable. Such salts are usually insulators, so the real crystal may well have a gap."]}}